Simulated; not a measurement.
{"formula": "SrNbO2N", "space_group": "Ima2", "property": "Pockels effect", "method": {"name": "r²SCAN perturbation theory for χ⁽²⁾, the Raman tensors, the Born charges and the vibrations at Γ, in a clamped cell at 0 K and at low optical frequency", "program": "The DFT code, with our own scripts for combining those by Veithen, Gonze and Ghosez's formula", "known_error": "In our tests of χ⁽²⁾, from which the electrons' part follows, on 17 crystals with gaps over 1.5 eV in r²SCAN, a main entry was typically 15% from the one measured with infrared light and at worst 3 times it, in NaNO₂, and small entries were far rougher."}, "notes": ["The electrons' response keeps r²SCAN's own gap, which is about 1.9 eV on its k-mesh, though a mesh can miss the band edges. The electrons' part of r doesn't rest on the vibrations, and is given for its own best directions.", "The remaining notes are on the crystal's structure and ground state.", "The gap in r²SCAN is typically 20 to 30% too narrow, by our tests."], "structure": {"cell": {"a": 7.995, "b": 5.768, "c": 5.832}, "sites": [["Sr", "4a", 0, 0, 0], ["Nb", "4b", 0.25, 0.0134, 0.5003], ["O", "4a", 0, 0, 0.4517], ["O", "4b", 0.25, 0.7204, 0.6688], ["N", "4b", 0.25, 0.2218, 0.7397]], "relaxed_in": "r²SCAN", "starting_structure": "a calculated one from the Open Quantum Materials Database"}, "values": {"largest_r_pm_per_V": null, "largest_n3r_pm_per_V": null, "largest_n3r_over_the_permittivity_along_the_field_pm_per_V": null, "largest_electrons_part_pm_per_V": 4.16, "refractive_indices_for_light_polarised": {"along a": 2.333, "along b": 2.46, "along c": 2.496}}, "ground_state": {"method": "r²SCAN", "program": "dft", "energy_above_hull_meV_per_atom": 0, "magnetic_order": "none"}, "notes_on_the_results": {"notes": ["No r is given. A vibration at Γ is imaginary, at 83i cm⁻¹, so in r²SCAN the crystal would distort, unless zero-point motion or heat holds it. The ions' response is given only at a minimum. That vibration's kinetic energy is 70% O, 18% N and 11% Sr. Moving the atoms along the vibration at 83i cm⁻¹ would lower the space group to Cc."]}, "run_times": {"this_property": ["r²SCAN DFPT Raman tensors and χ⁽²⁾ with their ground state (10 atoms, 4×4×4 k-mesh, 7×7×7 k-mesh for the density and further k-points of its own for the field's response): 1.8 min on 16 vCPUs (AMD EPYC).", "r²SCAN DFPT Γ-point phonons, permittivity and Born charges with their ground state (10 atoms, 5×5×5 k-mesh, further k-points of its own for the field's response): 34 s on 16 vCPUs (AMD EPYC).", "Together these used 38 vCPU-minutes."]}}